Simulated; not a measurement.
{"formula": "Cu3PS4", "space_group": "Pmn2_1", "property": "relaxed structure and ground state", "method": {"name": "vdW-DF3-opt2", "program": "VASP 6.6.1", "in_general": "The crystal is relaxed with density functional theory in VASP, a plane-wave PAW code, using vdW-DF3-opt2, a nonlocal van der Waals functional, with spin. DFT starts from a learned potential's guess (PET-MAD or PET-OMat) where that lies near the starting structure, and from the starting structure too where the guess goes far. A few collinear magnetic orders are tried wherever a moment survives, and the relaxation keeps the starting symmetry unless such an order lowers it. All this is at 0 K, for perfectly ordered crystals, without zero-point energy, spin–orbit coupling or a Hubbard U. VASP gives the energies, forces and stresses, and our own optimiser moves the atoms and the cell, with the stress corrected for the finite cutoff."}, "values": {"volume_Å3_per_atom": 17.26, "density_g_per_cm3": 4.21, "formation_energy_eV_per_atom": -0.322, "band_gap_eV": 0.99, "least_direct_gap_eV": 1.0, "magnetic_order": "none"}, "structure": {"cell": {"a": 7.235, "b": 6.303, "c": 6.058}, "sites": [["Cu", "2a", 0, 0.1504, 0], ["Cu", "4b", 0.2466, 0.3244, 0.4906], ["P", "2a", 0, 0.8258, 0.5022], ["S", "2a", 0, 0.1372, 0.6238], ["S", "2a", 0, 0.8205, 0.1557], ["S", "4b", 0.2389, 0.667, 0.6177]], "relaxed_in": "vdW-DF3-opt2", "starting_structure": "a measured one from the Crystallography Open Database", "before_relaxation": {"space_group": "Pmn2_1", "cell": {"a": 7.282, "b": 6.339, "c": 6.075}, "sites": [["Cu", "2a", 0, 0.1475, 0], ["Cu", "4b", 0.2456, 0.3216, 0.489], ["P", "2a", 0, 0.8234, 0.5016], ["S", "2a", 0, 0.1281, 0.6193], ["S", "2a", 0, 0.8175, 0.1601], ["S", "4b", 0.233, 0.668, 0.6119]]}}, "measured": ["Measured at an unlisted temperature: a = 7.282 Å, b = 6.339 Å and c = 6.075 Å (Zeitschrift für Kristallographie 217, 51, 2002; COD 8104123). The relaxed volume is 1.5% smaller. In the measured cell, the relaxed fractional coordinates put every atom within 0.06 Å of its measured place."], "notes_on_the_results": {"notes": ["Relaxed Cu₃PS₄: space group Pmn2_1, 16 atoms in the primitive cell, 17.26 Å³ per atom, 4.21 g/cm³", "Neighbours: Cu1 has 4 S (2 at 2.28 and 2 at 2.32 Å) [CuS₄ tetrahedron]. Cu2 has 4 S (1 at 2.26, 1 at 2.28 and 2 at 2.29 Å) [CuS₄ tetrahedron, angles 104 to 114°]. P has 4 S (2 at 2.10 and 2 at 2.12 Å). S1 has 1 P at 2.10 Å and 3 Cu (1 at 2.28 and 2 at 2.29 Å). S2 has 1 P at 2.10 Å and 3 Cu at 2.28 Å. S3 has 1 P at 2.12 Å and 3 Cu (1 at 2.26, 1 at 2.29 and 1 at 2.32 Å). The shortest Cu–Cu distance is 3.51 Å.", "Formation energy: −0.322 eV per atom, from fcc Cu (space group Fm-3m), black P (space group Cmce; measured enthalpies usually start from red P or else from white P, which lies higher) and orthorhombic S₈ (space group Fddd).", "Magnetism: no moments survive from a start with parallel spins.", "Band gap (vdW-DF3-opt2): 0.99 eV, indirect, from the zone-boundary point k = (0, 0.5, 0) to Γ. The least direct gap is 1.00 eV, at Γ. Here k is in the reciprocal axes of the conventional cell."]}, "run_times": {"this_calculation": ["VASP, vdW-DF3-opt2 single point, 2 runs (16 atoms): 46 s (3×3×3 k-mesh, spin-polarised, light settings) and 85 s (72 k-points) on 32 vCPUs (AMD EPYC).", "The learned potential PET-OMat, finite-difference Hessian to precondition DFT's relaxation (16 atoms): 10 s on 4 vCPUs (AMD EPYC).", "VASP, vdW-DF3-opt2 relaxation (16 atoms, 3×3×3 k-mesh, 3 steps): 1.8 min on 32 vCPUs (AMD EPYC).", "VASP, vdW-DF3-opt2 single point with band energies (16 atoms, 36 k-points, bands at 94 k-points): 92 s on 32 vCPUs (Intel Xeon).", "Together these used 3.0 vCPU-hours."]}}